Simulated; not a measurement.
{"formula": "HfZr2Ni2Pd2Sb4", "space_group": "Pm", "property": "orbital make-up of the electronic states", "method": {"name": "r²SCAN, with Löwdin's projections of the states", "program": "our DFT code", "known_error": "In our tests on 61 crystals, our DFT code and VASP agreed within 0.05 eV on a centre and 1 point on a share nine times in ten, but another choice of orbitals often changes a share by 10 to 60% of itself, and typically moves a centre by 0.1 eV, or by 0.3 for an early metal's d and 0.7 for a metal's p."}, "notes": ["Our DFT code projects the states on free atoms' orbitals, made orthogonal by Löwdin's method, and our own script averages over energy, so counts and shares are approximate.", "A shell's centre is the mean energy of the middle 80% of its filled states, over all its element's atoms, and its marks are the means around their 10% and 90% points. Its count includes its share of the bonds, so a formally empty shell has one too.", "Energies are from the Fermi level, and states are counted down to −12 eV, or −17 for Hf 5d, Zr 4d, Sb 5s and Sb 5p. A shell may have gaps between its marks, so its centre is a mean and needn't be a level. Weight in a distant band can pull a mark far out, and the centre too.", "Densities of states are of both spins, and are converged to about 5%, except beside narrow peaks and in dips. Those at the Fermi level are averaged over about 0.1 eV, so beside a steep edge they take in its tail.", "The rest of the states lies in shells that aren't named, such as most elements' outer s, or in no orbital, as between the atoms. Most metals' empty p shells aren't projected on, so their neighbours' counts and shares take in part of that weight.", "These states are calculated without spin–orbit coupling, which would split Hf 5d and Sb 5p."], "values": {"filled_shells": {"Hf 5d": {"electrons_per_atom": 3.0, "centre_eV": -2.86, "lower_mark_eV": -7.4, "upper_mark_eV": -0.8}, "Zr 4d": {"electrons_per_atom": 3.2, "centre_eV": -2.6, "lower_mark_eV": -6.7, "upper_mark_eV": -0.6}, "Ni 3d": {"electrons_per_atom": 8.9, "centre_eV": -2.26, "lower_mark_eV": -3.8, "upper_mark_eV": -1.1}, "Pd 4d": {"electrons_per_atom": 9.3, "centre_eV": -3.6, "lower_mark_eV": -5.1, "upper_mark_eV": -1.9}, "Sb 5s": {"electrons_per_atom": 1.5, "centre_eV": -10.39, "lower_mark_eV": -11.3, "upper_mark_eV": -6.2}, "Sb 5p": {"electrons_per_atom": 3.6, "centre_eV": -3.83, "lower_mark_eV": -5.9, "upper_mark_eV": -1.2}}, "states_at_the_fermi_level_per_eV_per_atom": 0.27, "mean_states_per_eV_per_atom_in_ranges_from_the_fermi_level": {"−1.5 to 0 eV": 0.59, "−0.3 to 0 eV": 0.18, "0 to 0.3 eV": 0.49, "0 to 1.5 eV": 0.55}, "shares_at_the_fermi_level_percent": {"Zr 4d": 39, "Ni 3d": 19, "Sb 5p": 16, "Hf 5d": 11, "Pd 4d": 8, "Sb 5s": 2, "the rest": 6}, "states_at_the_fermi_level_per_eV_per_atom_of_its_element": {"Hf 5d": 0.32, "Zr 4d": 0.58, "Ni 3d": 0.29, "Pd 4d": 0.12, "Sb 5s": 0.012, "Sb 5p": 0.12}}, "structure": {"cell": {"a": 6.906, "b": 4.136, "c": 7.675, "beta": 90.12}, "sites": [["Hf", "1a", 0, 0, 0], ["Zr", "1b", 0.0639, 0.5, 0.5877], ["Zr", "1b", 0.5406, 0.5, 0.4967], ["Ni", "1a", 0.9191, 0, 0.3491], ["Ni", "1b", 0.1368, 0.5, 0.2335], ["Pd", "1a", 0.3651, 0, 0.7233], ["Pd", "1b", 0.6812, 0.5, 0.8631], ["Sb", "1a", 0.2864, 0, 0.3673], ["Sb", "1a", 0.7799, 0, 0.6642], ["Sb", "1b", 0.2883, 0.5, 0.929], ["Sb", "1b", 0.7659, 0.5, 0.194]], "relaxed_in": "r²SCAN", "starting_structure": "a calculated one from the Open Quantum Materials Database"}, "ground_state": {"method": "r²SCAN", "program": "our DFT code", "energy_above_hull_meV_per_atom": 121, "magnetic_order": "none"}, "notes_on_the_results": {"notes": ["Within 1.5 eV of the Fermi level the density of states, per eV and atom and averaged over about 0.1 eV, is highest (1.19) at −0.80 eV. It stays above half of that from −1.08 to −0.58 eV. Within 1.5 eV of the Fermi level it is lowest (0.17) at −0.30 eV."]}, "run_times": {"this_property": ["Our DFT code, r²SCAN single point with density of states (11 atoms, 225 k-points, 1,440-point k-mesh for the density of states): 1.9 min on 16 vCPUs (AMD EPYC)."]}}